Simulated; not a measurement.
{"formula": "Li2PmYS4", "space_group": "P2/m", "property": "band gap", "method": {"name": "HSE06, without phonons or spin–orbit coupling", "program": "our DFT code", "known_error": "In our tests on six semiconductors with 4f electrons in the core, HSE06's gap was narrower than the measured one, mostly an edge of absorption, by 0.35 eV on average and by up to 0.6."}, "notes": ["Real 4f levels can lie within the gap, and absorb light below it.", "Coordinates of k are in the reciprocal axes of the conventional cell.", "The remaining notes are on the crystal's structure and ground state.", "Pm is calculated as trivalent, with its 4f electrons held in the core, so their moment and levels are left out. Its PAW file is pslibrary's, regenerated with an added f projector that was set by agreement with VASP."], "values": {"band_gap_eV": 2.74, "gap_type": "indirect, but nearly direct", "valence_top_at": "Γ", "conduction_bottom_at": "zone-boundary point k = (0.5, 0.5, −0.5)", "least_direct_gap_eV": 2.76, "least_direct_gap_at": "Γ"}, "structure": {"cell": {"a": 6.605, "b": 3.967, "c": 6.875, "beta": 110.31}, "sites": [["Li", "1a", 0, 0, 0], ["Li", "1f", 0, 0.5, 0.5], ["Pm", "1e", 0.5, 0.5, 0], ["Y", "1g", 0.5, 0, 0.5], ["S", "2m", 0.2463, 0, 0.7423], ["S", "2n", 0.2492, 0.5, 0.2558]], "relaxed_in": "r²SCAN", "starting_structure": "a calculated one from the Alexandria database"}, "ground_state": {"method": "r²SCAN", "program": "our DFT code", "energy_above_hull_meV_per_atom": 6, "band_gap_eV": 2.22, "magnetic_order_without_4f_moments": "none"}, "run_times": {"this_property": ["Our DFT code, HSE06 single point with band energies (8 atoms, 54 k-points, bands at 3 k-points): 63 s on 16 vCPUs (Intel Xeon)."]}}